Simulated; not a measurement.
{"formula": "Mg4PtCu2", "space_group": "R-3m", "property": "relaxed structure and formation energy", "method": {"name": "r²SCAN", "program": "dft", "known_error": "On alloys and other crystals with few anions or none in our tests, it missed measured formation enthalpies by 0.05 eV per atom and volumes by 1.5% on average. Its competing phases and elements may have used any of our builds. Put on one zero, their energies agreed within 0.13 meV per atom in nine of ten, but about one magnetic run in fifty ended in another state."}, "notes": ["A learned potential took the relaxation's first steps, and DFT finished it. No distortion of lower symmetry was looked for, except any that an order of spins or orbitals brings, so the crystal may be unstable against one.", "The values with spin–orbit coupling rest on a further run, with no atom moved. All the others leave it out.", "The hull is built from a list of measured and predicted phases of these elements, in the same method. Most of those were relaxed by a learned potential and then loosely by DFT, which in a few left the potential's cell as it was.", "In our tests the cohesive energies of 22 transition metals missed by 0.4 eV per atom on average, and a compound carries its elements' errors in proportion.", "The states at the Fermi level are averaged over about 0.1 eV.", "A label such as Mg1 counts that element's sites, in the structure's order.", "The formation energy is relative to hcp Mg, fcc Pt and fcc Cu.", "Our list of phases has no other structure of this formula, so none was compared."], "values": {"formation_energy_eV_per_atom": -0.302, "energy_above_hull_meV_per_atom": 106, "cohesive_energy_eV_per_atom": 3.2, "band_gap_eV": 0.0, "states_at_fermi_level_per_eV_per_atom": 0.36, "unenhanced_sommerfeld_coefficient_mJ_per_K2_per_mol_of_atoms": 0.85, "density_g_per_cm3": 5.83, "volume_Å3_per_atom": 17.07, "magnetic_order": "none", "formation_energy_with_spin_orbit_eV_per_atom": -0.293, "band_gap_with_spin_orbit_eV": 0.0, "states_at_fermi_level_with_spin_orbit_per_eV_per_atom": 0.35, "dimensions_of_bonding": 3, "is_polar": false, "nearest_neighbours_Å": {"Mg–Cu": 2.62, "Mg–Pt": 2.72}, "neighbours": {"Mg1": "1 Pt at 2.72 Å, 4 Cu (1 at 2.73 and 3 at 2.76 Å) and 6 Mg (3 at 3.03 and 3 at 3.09 Å)", "Mg2": "4 Cu (1 at 2.62 and 3 at 2.63 Å), 3 Pt at 2.72 Å and 3 Mg at 3.09 Å", "Pt": "8 Mg at 2.72 Å and 6 Cu at 3.03 Å", "Cu": "8 Mg at 2.62 to 2.76 Å and 3 Pt at 3.03 Å"}, "lowest_mixture_of_other_formulas": [{"formula": "Mg3Pt", "space_group": "P6_3cm", "share_of_atoms": 0.571, "formation_energy_eV_per_atom": -0.62, "structure_is_from": "the Materials Project"}, {"formula": "MgCu2", "space_group": "Fd-3m", "share_of_atoms": 0.429, "formation_energy_eV_per_atom": -0.126, "structure_is_from": "the Materials Project"}], "energy_above_that_mixture_meV_per_atom": 106}, "structure": {"cell": {"a": 4.408, "c": 21.298}, "sites": [["Mg", "6c", 0, 0, 0.1279], ["Mg", "6c", 0, 0, 0.3789], ["Pt", "3a", 0, 0, 0], ["Cu", "6c", 0, 0, 0.256]], "relaxed_in": "r²SCAN", "before_relaxation": {"source": "a calculated one from the Alexandria database", "space_group": "R-3m", "cell": {"a": 4.446, "c": 21.503}, "sites": [["Mg", "6c", 0, 0, 0.128], ["Mg", "6c", 0, 0, 0.3788], ["Pt", "3a", 0, 0, 0], ["Cu", "6c", 0, 0, 0.2554]]}}, "notes_on_the_results": {"notes": ["No lower state came from starting with parallel spins."]}, "run_times": {"relaxation_and_ground_state": ["The learned potential PET-MAD, first guess at the structure, which DFT may not use (7 atoms): 14 s on 4 vCPUs (AMD EPYC).", "r²SCAN single point, 5 runs (7 atoms): from 11 s to 19 s (both of those: 256 k-points, spin-polarised, light settings) on 4 vCPUs (Intel Xeon), summing to 77 s.", "r²SCAN relaxation (7 atoms, 392 k-points, 5 steps): 19 s on 4 vCPUs (Intel Xeon).", "r²SCAN relaxation (7 atoms, 864 k-points, 4 steps): 23 s on 16 vCPUs (Intel Xeon).", "r²SCAN single point with band energies (7 atoms, 392 k-points, bands at 213 k-points): 22 s on 4 vCPUs (Intel Xeon).", "r²SCAN single point with density of states (7 atoms, 196 k-points, 1,568-point k-mesh for the density of states): 12 s on 4 vCPUs (Intel Xeon).", "r²SCAN+SOC single point with density of states (7 atoms, 196 k-points, 1,568-point k-mesh for the density of states): 23 s on 16 vCPUs (Intel Xeon).", "Together these used 22 vCPU-minutes."]}}